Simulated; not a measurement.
{"formula": "BaZn3(CO3)4", "space_group": "R32", "property": "dielectric response", "method": {"name": "r²SCAN perturbation theory, at 0 K", "program": "dft", "known_error": "In our tests against measurements, in r²SCAN, electronic permittivities of main-group and closed-shell compounds were typically 4% too high (65 crystals)."}, "notes": ["The indices and the reflectance, at normal incidence, hold well below the gap and above the vibrations, and the polarisability is by Clausius and Mossotti's relation. A single permittivity is a mean over directions, and the single index and the reflectance follow from the mean electronic permittivity. The principal indices are listed lowest first, and the birefringence is their spread.", "Tensors have x along a and y in the plane of a and b, and a Born tensor is that of the atom at its site's listed position, with a row for each direction of the field. An element's sites are numbered in the structure's order.", "The listed frequencies are harmonic, at Γ and transverse, with each degenerate set given once, and a negative one is imaginary. Stability away from Γ wasn't calculated.", "The remaining notes are on the crystal's structure and ground state.", "The gap in r²SCAN is typically 20 to 30% too narrow, by our tests."], "caution": "Some of these results are doubtful; see the notes after them.", "values": {"static_permittivity": null, "electronic_permittivity": 3.06, "ionic_permittivity": null, "refractive_index": 1.75, "principal_refractive_indices": [1.621, 1.809, 1.809], "birefringence": 0.187, "reflectance_below_the_gap": 0.074, "electronic_polarisability_Å3_per_formula_unit": 21.3, "static_permittivity_tensor": null, "electronic_permittivity_tensor": [[3.27, 0, 0], [0, 3.27, 0], [0, 0, 2.63]], "born_charges_e": [{"site": "Ba", "mean": 2.71, "tensor": [[2.67, 0, 0], [0, 2.67, 0], [0, 0, 2.78]]}, {"site": "Zn", "mean": 2.58, "tensor": [[2.68, 0, 0], [0, 2.63, -0.03], [0, 0.05, 2.43]]}, {"site": "C1", "mean": 2.4, "tensor": [[3.49, 0, 0], [0, 3.49, 0], [0, 0, 0.23]]}, {"site": "C2", "mean": 2.29, "tensor": [[3.19, 0, 0], [0, 3.28, 0.59], [0, 0.51, 0.4]]}, {"site": "O1", "mean": -1.67, "tensor": [[-2.78, 0, 0], [0, -1.27, -0.15], [0, -0.11, -0.96]]}, {"site": "O2", "mean": -1.67, "tensor": [[-2.96, 0, 0], [0, -1.12, -0.26], [0, -0.14, -0.92]]}, {"site": "O3", "mean": -1.62, "tensor": [[-2.67, 0.07, -0.3], [0, -1.21, -0.26], [-0.32, -0.24, -0.98]]}], "infrared_active_frequencies_cm-1": [-34, 59, 85, 105, 125, 128, 139, 158, 170, 187, 198, 243, 269, 270, 290, 291, 306, 321, 352, 678, 696, 712, 726, 838, 851, 864, 1094, 1368, 1382, 1497, 1522], "permittivity_that_each_adds": null, "other_optical_frequencies_cm-1": [117, 198, 376, 698, 1068, 1111, 1398], "highest_polar_longitudinal_frequency_cm-1": 1608}, "structure": {"cell": {"a": 9.662, "c": 8.147}, "sites": [["Ba", "3a", 0, 0, 0], ["Zn", "9d", 0.5454, 0, 0], ["C", "3b", 0, 0, 0.5], ["C", "9e", 0.4519, 0, 0.5], ["O", "9e", 0.5874, 0, 0.5], ["O", "9e", 0.8661, 0, 0.5], ["O", "18f", 0.0093, 0.2131, 0.1995]], "relaxed_in": "r²SCAN", "starting_structure": "a calculated one from the Alexandria database"}, "ground_state": {"method": "r²SCAN", "program": "dft", "energy_above_hull_meV_per_atom": 55, "magnetic_order": "none"}, "notes_on_the_results": {"notes": ["The static permittivity is too unsure to count as a result. A vibration at Γ is imaginary, at 34i cm⁻¹, so in r²SCAN the crystal would distort, unless zero-point motion or heat holds it. The ions' response holds only at a minimum. Moving the atoms along the vibration at 34i cm⁻¹ would lower the space group to R3. From the electrons and the real vibrations alone, the static permittivity would be 12.2 in the plane of a and b and 10.9 along c, with a mean of 11.8. That leaves out a polar vibration that came out imaginary or at zero, so a real crystal's value may be far higher for a field along that vibration's dipole.", "The lowest optical vibration's kinetic energy is 41% Ba, 41% O and 14% Zn, and the highest one's 72% C and 28% O.", "By site, the lowest vibration's kinetic energy is 41% Ba, 23% O3, 14% O1 and 14% Zn."]}, "run_times": {"this_property": ["r²SCAN DFPT Γ-point phonons, permittivity and Born charges with their ground state (20 atoms, 54 k-points, further k-points of its own for the field's response): 81 s on 16 vCPUs (Intel Xeon)."]}}